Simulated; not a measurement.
{"formula": "Mg6Ir2Pt", "space_group": "P-3m1", "property": "Bader charges", "method": {"name": "r²SCAN, with Bader's analysis of the density", "program": "our DFT code", "known_error": "In our tests on over 100 crystals, our DFT code's and VASP's mean charges of an element differed by 0.01 e in the median, and by about 0.3 e at most, in perchlorates, where our DFT code's match a calculation with all the electrons."}, "notes": ["Sites are numbered by element in the order of the structure's list, and are given only where an element's atoms differ by 0.05 e or more.", "A Bader charge is not an oxidation state: in a salt it's usually smaller, and in an alloy it also counts how the atoms share the space.", "Our own script averages the atoms' charges, and gives any maximum of the density on a bond between two like atoms of a non-metal or metalloid to those atoms.", "Electrons between the atoms, as in an electride, count as an atom's unless the density has a maximum there.", "The values leave out spin–orbit coupling."], "structure": {"cell": {"a": 4.505, "c": 8.446}, "sites": [["Mg", "2c", 0, 0, 0.3009], ["Mg", "2d", "1/3", "2/3", 0.0925], ["Mg", "2d", "1/3", "2/3", 0.4333], ["Ir", "2d", "1/3", "2/3", 0.7561], ["Pt", "1a", 0, 0, 0]], "relaxed_in": "r²SCAN", "starting_structure": "a calculated one from the Alexandria database"}, "values": {"mean_charges_e": {"Mg": 1.54, "Ir": -3.57, "Pt": -2.11}, "charges_of_unlike_sites_e": {"Mg1": 1.53, "Mg2": 1.6, "Mg3": 1.49}, "mean_basin_volumes_Å3": {"Mg": 6.0, "Ir": 41.9, "Pt": 28.9}}, "ground_state": {"method": "r²SCAN", "program": "our DFT code", "energy_above_hull_meV_per_atom": 42, "magnetic_order": "none"}, "run_times": {"this_property": ["Our DFT code, r²SCAN single point with Bader charges (9 atoms, 726 k-points): 21 s on 4 vCPUs (AMD EPYC)."]}}